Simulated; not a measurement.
{"step": "CN* → C* + N*", "covered_by": "Si*, 18 in the cell, or 16.1 a nm²", "face": "CoSi₂(111)", "about": "Part of a network of reactions for the thermal atomic layer deposition of CoSi2 on itself. The slab was cut from the crystal at rev-vdW-DF2's lattice (a = 5.349 Å), and is 10.7 Å thick, with its lowest 50% of atoms held and Si outermost. In rev-vdW-DF2 it had the lowest surface energy of 18 endings of 9 low-index faces that aren't polar, each in its smallest cell, at chemical potentials midway between those of the film's equilibria with its two neighbouring solids. In rev-vdW-DF2's tests of this slab with Cl, CO and an adatom, a finer k-mesh than the energies' moved an energy of adsorption by up to 0.02 eV (1.6%), a wider cell (where the site was the same) by 0.01 eV (1.2%), and more held layers by 0.09 eV (7.5%), where the percentages are of those energies' mean size.", "method": "Plane-wave PAW DFT in our DFT code. rev-vdW-DF2 made the structures and vibrations, from starts that learned potentials proposed, and r²SCAN+rVV10, optB88-vdW and RPBE are single points on those structures. optB88-vdW is close kin to rev-vdW-DF2, so their agreement shows little. RPBE has no dispersion, so it binds large fragments too weakly, to the slab and to each other. A star marks what is adsorbed. Energies are electronic, with no zero-point energy unless they say so. PET-MAD ran with D3 dispersion. The slab is Co36Si72, with its lowest 54 atoms held, in a cell of 1.12 nm² by 27.5 Å, with a dipole correction. Its k-mesh is 2×2 shifted for structures and 3×3 shifted for energies, which are extrapolated from a Gaussian smearing of 0.2 eV. Each energy had a search for lower electronic states. rev-vdW-DF2's also tested for a magnet, and the other methods have spin only where it found one. In a bond or a structure the slab's atoms are marked (s) and the layer's (l), and z is from the slab's highest atom under the layer alone. Atoms count as bonded within 1.22 times the sum of their covalent radii plus 0.1 Å, and hollows of different stacking aren't told apart. Wavenumbers are with the slab held still, so by the reduced mass the stretch of a bond to one of its atoms is too low, by up to about half where that atom is much the lighter. The layer is held still too, so the stretch of a heavy atom's bond to one of its light atoms can be several times too low. The layer serves as the surface. Its atoms stay near their places in the lowest arrangement found in which all touch the slab, and none of the slab's moves by over about 1.8 Å. Each energy is taken against that layer alone. Whatever the equation names is added to the whole layer. Whether such a layer would form, or last at a process's temperature, isn't tested here. Each reactant and product is at its lowest found, in a cell of its own with the whole layer.", "the_layer_alone_in_rev-vdW-DF2": {"copies_by_their_bonds": {"Si to 1 Si": 9, "Si to 1 Co and 3 Si": 9}, "contacts_of_bonding_length_between_copies": {"Si–Si": 27}}, "search": "The learned potential PET-MAD began 18 scans and 40 guesses with the bonds half made, and refined the lowest. DFT tried 1 of its lowest paths, and a lower one may exist. Moves between sites are taken to be faster than the step.", "known_errors": ["Against 15 barriers of small molecules on Ru, Rh, Ir and NiAl, derived from measurements (three are those of functionals that match molecular beams, one of them RPBE), the mean absolute error was 0.41 eV (46% of the mean size) in rev-vdW-DF2, 0.50 (55%) in r²SCAN+rVV10, 0.35 (39%) in optB88-vdW and 0.16 (18%) in RPBE. On average rev-vdW-DF2 put the 7 from the gas 0.56 eV (77%) too low, the 5 splittings on the surface 0.29 eV (31%) too low and the 3 recombinations 0.28 eV (22%) too high. In rev-vdW-DF2, 29 differences between them of over 0.2 eV (0.87 on average) were 58% off, and 86% had the right sign. So rev-vdW-DF2 missed our pass mark (0.2 eV and 25%, with differences under 50% off and 85% right in sign). RPBE met it. Trends between faces are barely tested. No measured case had a halogen, a precursor or a large ligand, or was on Mo or a silicide.", "That check is of clean faces. Among spectators only two values were checked, water's binding among O on Ru and CO's barrier to burning among O on Rh (with 0.44 of a layer, against the measured 0.5), and the mean absolute error was 0.18 eV (20% of the mean size) in rev-vdW-DF2, 0.33 (37%) in r²SCAN+rVV10, 0.18 (21%) in optB88-vdW and 0.27 (30%) in RPBE. These are too few for a pass.", "A lower arrangement may exist. A fragment that is no step's reactant has seldom had such a start.", "Of 161 random states and tops on covered faces, a search twice as long from another seed found one lower by over 0.1 eV for 29 (18%), by 1.12 eV at most, and only a higher one for 25. It found one for 1 of the 2 that had none.", "In 14 random cases with no spin in the narrower cells, VASP's r²SCAN+rVV10 gave the saddles' heights over their two ends within 0.008 eV of this program's on average (1.0% of their mean size), and 0.04 eV at worst."], "outcome": "The top is a saddle that was converged on DFT's forces, with a negative curvature along its mode. DFT relaxations from its two sides gave the structures before and after it. Those could stop at 0.05 eV/Å, so either may be a shelf and no true minimum.", "top_above_the_reactants_eV": {"covered": {"rev-vdW-DF2": 1.78, "r²SCAN+rVV10": 1.99, "optB88-vdW": 1.83, "RPBE": 2.48, "range": "0.70 eV, 35% of their mean size (0.21 eV without RPBE)"}, "clean": {"rev-vdW-DF2": 2.29, "r²SCAN+rVV10": 2.52, "optB88-vdW": 2.33, "RPBE": 2.37}}, "top_above_the_products_eV": {"covered": {"rev-vdW-DF2": 0.61, "r²SCAN+rVV10": 0.61, "optB88-vdW": 0.63, "RPBE": 0.53, "range": "0.10 eV, 17% of their mean size (0.02 eV without RPBE)"}, "clean": {"rev-vdW-DF2": 0.73, "r²SCAN+rVV10": 0.94, "optB88-vdW": 0.79, "RPBE": 0.43}}, "reaction_energy_eV": {"covered": {"rev-vdW-DF2": 1.17, "r²SCAN+rVV10": 1.38, "optB88-vdW": 1.19, "RPBE": 1.95, "range": "0.78 eV, 55% of their mean size (0.21 eV without RPBE)", "signs": "agree"}, "clean": {"rev-vdW-DF2": 1.56, "r²SCAN+rVV10": 1.58, "optB88-vdW": 1.55, "RPBE": 1.94}}, "rise_of_the_top_from_the_clean_face_eV": {"rev-vdW-DF2": -0.45, "r²SCAN+rVV10": -0.39, "optB88-vdW": -0.56, "RPBE": -0.1, "range": "0.46 eV, 123% of their mean size (0.17 eV without RPBE)", "signs": "agree"}, "rates": {"about": "By transition-state theory, at kT/h over the highest in free energy of the top and the two sides, with no tunnelling, diffusion or count of equivalent paths. Where two fragments meet, a constant is per site, and is to be multiplied by both coverages. The adsorbate's atoms vibrate harmonically on a rigid slab, with imaginary modes and those under 50 cm⁻¹ raised to that, which understates the entropy of what is loosely bound. They leave out the layer's own vibrations and the entropy of its arrangements.", "°C": [200, 300, 400], "forward": {"rev-vdW-DF2_zero_point_change_to_the_top_eV": -0.04, "rev-vdW-DF2_prefactor_over_the_top_at_300_°C_per_s": "2.0e+11", "log10_rate_constant_per_s": {"rev-vdW-DF2": [-7.2, -4.0, -1.8], "r²SCAN+rVV10": [-9.5, -5.9, -3.3], "optB88-vdW": [-7.7, -4.4, -2.1], "RPBE": [-14.7, -10.2, -7.0], "range": [7.5, 6.2, 5.2], "range_without_RPBE": [2.3, 1.9, 1.5]}}, "backward": {"rev-vdW-DF2_zero_point_change_to_the_top_eV": -0.03, "rev-vdW-DF2_prefactor_over_the_top_at_300_°C_per_s": "1.0e+13", "log10_rate_constant_per_s": {"rev-vdW-DF2": [6.8, 7.9, 8.7], "r²SCAN+rVV10": [6.8, 7.9, 8.7], "optB88-vdW": [6.5, 7.7, 8.5], "RPBE": [7.6, 8.6, 9.3], "range": [1.1, 0.9, 0.8], "range_without_RPBE": [0.3, 0.2, 0.2]}}}, "in_rev-vdW-DF2": {"apart": {"CN*": "C to 1 Si", "C*": "C to 4 Si", "N*": "N to 4 Si"}, "along_the_path": {"before": {"eV_against_the_top_on_the_structures_mesh": -0.36, "parting_C1–N2_Å": 1.53, "bonded": "C to 3 Si; N to 3 Si"}, "top": {"eV_against_the_top_on_the_structures_mesh": 0.0, "parting_C1–N2_Å": 2.05, "bonded": "C to 3 Si; N to 3 Si"}, "after": {"eV_against_the_top_on_the_structures_mesh": -0.87, "parting_C1–N2_Å": 2.6, "bonded": "C to 4 Si; N to 3 Si"}}, "at_the_top": {"bonds_to_the_slab_Å": {"C1–Si(l)": [1.88, 1.89, 1.91], "N2–Si(l)": [1.76, 1.82], "N2–Si(s)": [1.83]}, "bader_charge_e": -3.9, "bader_charges_e": {"C1": -1.85, "N2": -2.05}, "work_function_eV": {"the_layer_alone": 5.13, "with_it": 5.0}, "wavenumbers_cm-1": "53 243 500 561 638 709", "structure_Å": "C1 0.00 0.00 2.36; N2 -1.49 1.24 1.70; Si(l) 1.16 1.28 1.55; Si(l) -0.82 1.34 3.39; Si(l) -0.66 -1.63 1.68; Si(s) -1.09 0.67 0.01; Si(l) -3.17 1.76 1.48"}}, "doubts": ["Some of these results are doubtful; see the notes after them."], "notes_on_the_results": {"doubts": ["C* moves an atom of the slab or the layer by 0.94 Å, so it doesn't simply lie on the face as that was cut.", "C* on the clean face moves an atom of the slab by 1.04 Å, so it doesn't simply lie on the face as that was cut.", "N* moves an atom of the slab or the layer by 0.86 Å, so it doesn't simply lie on the face as that was cut.", "N* on the clean face moves an atom of the slab by 0.81 Å, so it doesn't simply lie on the face as that was cut.", "On a rigid slab the saddle has no imaginary mode, so its lowest one is left out of the rates.", "The top moves an atom of the slab or the layer by 1.13 Å, so it doesn't simply lie on the face as that was cut."]}, "run_times": ["a search for a fragment's layers with the learned potential PET-MAD (134 atoms): 4,875 s on 16 vCPUs (AMD EPYC).", "anneals by molecular dynamics, and relaxations with a learned potential, and not DFT (126 atoms): 145 s on one shared H100.", "relaxations with a learned potential, and not DFT (126 atoms): 2 s on one shared H100.", "rev-vdW-DF2 relaxation of a slab in our DFT code, 3 runs (126 atoms): 55 to 99 s each on 16 vCPUs (AMD EPYC).", "rev-vdW-DF2 single point on a slab in our DFT code, with a search for lower electronic states, 3 runs (126 to 128 atoms): 25 to 416 s each on 16 vCPUs (AMD EPYC).", "a search for a fragment's poses with the learned potential PET-MAD (128 atoms): 292 s on 16 vCPUs (Intel Xeon).", "a search for a step's saddles with the learned potential PET-MAD (128 atoms): 1,465 s on 16 vCPUs (AMD EPYC).", "rev-vdW-DF2 search for a saddle and its ends in our DFT code, with the learned potential PET-MAD choosing the steps (128 atoms): 512 s on 16 vCPUs (AMD EPYC).", "r²SCAN+rVV10 single point on a slab in our DFT code, with a search for lower electronic states, 2 runs (126 to 128 atoms): 188 to 353 s each on 16 vCPUs (AMD EPYC, Intel Xeon).", "optB88-vdW single point on a slab in our DFT code, with a search for lower electronic states, 2 runs (126 to 128 atoms): 59 to 137 s each on 16 vCPUs (AMD EPYC, Intel Xeon).", "RPBE single point on a slab in our DFT code, with a search for lower electronic states, 2 runs (126 to 128 atoms): 58 to 60 s each on 16 vCPUs (AMD EPYC).", "rev-vdW-DF2 force constants of an adsorbate by finite differences in our DFT code (128 atoms): 181 s on 16 vCPUs (AMD EPYC)."]}